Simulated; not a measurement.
{"material": "ZrNI on MgAl₂Se₄", "family": "stacked monolayers of unlike semiconductors", "design": {"first": "MgAl2Se4", "second": "ZrNI"}, "what": "The band offsets of one monolayer on another. The barrier for an electron is the second sheet's conduction edge less the first's, and for a hole the first's valence edge less the second's. Where a sheet's two faces are of different elements, the one named last faces the other sheet. A polar sheet's free structure may be given either way up. No sheet's stability was tested. Structures are Cartesian, in Å.", "method": "Each free sheet is relaxed in r²SCAN+rVV10 within its structure type, after a rough relaxation in PBEsol. Its band edges against the vacuum are HSE06's, with r²SCAN's shift by spin–orbit coupling. A slightly strained common cell, relaxed in r²SCAN+rVV10, adds the dipole that joining makes. It stands for a twisted or incommensurate stack, on which the spacing and binding depend. The sheets' mixing of states and screening of each other are left out, as are excitons, and an alloy is one ordered cell. All is in VASP, without spin polarisation.", "check_against_measurements": {"summary": "No barrier for electrons was scored against a measurement in this family. Five between dichalcogenides of Mo, W or Pt were missed by 0.07 eV on average (Baranowski 2017, Li 2021, Catanzaro 2023, Zhao 2024, Zhang 2025). The one that was found for another sheet, from MoS₂ into BN, is converted from two measurements for holes that disagree (Xing 2020, Huberich 2026), and the calculation is 1.3 eV under their mean. The barrier for holes failed its check, mostly through doubtful measurements that it missed by up to 2.8 eV, as from WSe₂ into SnS₂ (Zribi 2019). It was 0.4 to 0.5 eV too small into BN from three dichalcogenides (Ulstrup 2019, Sushko 2020, Magorrian 2022), and 0.4 too large from MoSe₂ into PbI₂ (Xiao 2020). From WS₂ into GaS it is 0.97 eV, against 0.58 for stoichiometric GaS and 0.92 for a sulphur-poor film (Lu 2021). The least change below is a guess from those misses. No binding energy was checked.", "properties": {"barrier for electrons": {"bar": "unchecked", "least_change_taken_as_resolved": "0.6 eV"}}, "failed": {"barrier for holes": "an error in a change of 1.12 eV, against a bar of 0.35 and 1.07 for predicting no change, mostly through three doubtful measurements among nine"}}, "caution": "Some of these results are doubtful; see the notes after them.", "first": {"name": "MgAl2Se4", "formula": "MgAl2Se4", "structure_type": "octahedra between two planes of tetrahedra", "edges_against_the_facing_vacuum_eV": {"r2SCAN": {"valence": -5.153, "conduction": -3.225}, "HSE06": {"valence": -5.462, "conduction": -3.23}, "HSE06_with_spin_orbit_shift": {"valence": -5.329, "conduction": -3.228}}, "edges_in_this_cell's_zone": ["Γ", "Γ"], "gap_eV": 2.101, "least_direct_gap_eV": 2.101, "vacuum_rise_from_far_to_facing_side_eV": 0.0, "before_relaxing": {"symbols": ["Mg", "Se", "Se", "Al", "Al", "Se", "Se"], "cell": [[3.92225, 0.0, 0.0], [-1.961125, 3.396768, 0.0], [0.0, 0.0, 23.64387]], "positions": [[0.0, 0.0, 11.821935], [1.961125, 1.132256, 13.259772], [-0.0, 2.264512, 10.384098], [1.961125, 1.132256, 15.570261], [-0.0, 2.264512, 8.073609], [0.0, 0.0, 16.64387], [0.0, 0.0, 7.0]]}, "relaxed": {"symbols": ["Mg", "Se", "Se", "Al", "Al", "Se", "Se"], "cell": [[3.870182, 0.0, 0.0], [-1.935091, 3.351676, 0.0], [0.0, 0.0, 23.573022]], "positions": [[0.0, 0.0, 11.786511], [1.935091, 1.117225, 13.23052], [0.0, 2.234451, 10.342501], [1.935091, 1.117225, 15.516418], [0.0, 2.234451, 8.056604], [0.0, 0.0, 16.573022], [0.0, 0.0, 7.0]]}}, "second": {"name": "ZrNI", "formula": "ZrNI", "structure_type": "like β-ZrNCl", "edges_against_the_facing_vacuum_eV": {"r2SCAN": {"valence": -5.432, "conduction": -4.397}, "HSE06": {"valence": -5.728, "conduction": -4.191}, "HSE06_with_spin_orbit_shift": {"valence": -5.343, "conduction": -4.175}}, "edges_in_this_cell's_zone": ["Γ", "K"], "gap_eV": 1.168, "least_direct_gap_eV": 2.398, "vacuum_rise_from_far_to_facing_side_eV": -0.0, "before_relaxing": {"symbols": ["I", "Zr", "N", "N", "Zr", "I"], "cell": [[3.62, 0.0, 0.0], [-1.81, 3.135012, 0.0], [0.0, 0.0, 21.206068]], "positions": [[1.81, 1.045004, 7.0], [0.0, 0.0, 9.303034], [-0.0, 2.090008, 9.753034], [0.0, 0.0, 11.453034], [-0.0, 2.090008, 11.903034], [1.81, 1.045004, 14.206068]]}, "relaxed": {"symbols": ["I", "Zr", "N", "N", "Zr", "I"], "cell": [[3.727446, 0.0, 0.0], [-1.863723, 3.228063, 0.0], [0.0, 0.0, 20.955264]], "positions": [[1.863723, 1.076021, 7.0], [0.0, -0.0, 9.203664], [0.0, 2.152042, 9.609057], [0.0, -0.0, 11.346207], [0.0, 2.152042, 11.7516], [1.863723, 1.076021, 13.955264]]}}, "alignment": "type I, with both carriers lowest in ZrNI", "barriers_from_first_into_second_eV": {"electron": -0.923, "hole": -0.01}, "stack": {"principal_strains": [[-0.0183, -0.0183], [0.0193, 0.0193]], "spacing_A": 3.677, "rigid_binding_meV_per_A2": 13.03, "rise_of_second_sheet_by_the_dipole_eV": 0.024, "before_relaxing": {"symbols": ["Mg", "Se", "Se", "Al", "Al", "Se", "Se", "Mg", "Se", "Se", "Al", "Al", "Se", "Se", "Mg", "Se", "Se", "Al", "Al", "Se", "Se", "Mg", "Se", "Se", "Al", "Al", "Se", "Se", "Mg", "Se", "Se", "Al", "Al", "Se", "Se", "Mg", "Se", "Se", "Al", "Al", "Se", "Se", "Mg", "Se", "Se", "Al", "Al", "Se", "Se", "I", "Zr", "N", "N", "Zr", "I", "I", "Zr", "N", "N", "Zr", "I", "I", "Zr", "N", "N", "Zr", "I", "I", "Zr", "N", "N", "Zr", "I", "I", "Zr", "N", "N", "Zr", "I", "I", "Zr", "N", "N", "Zr", "I", "I", "Zr", "N", "N", "Zr", "I"], "cell": [[10.052491, 0.0, 0.0], [-5.026245, 8.705712, 0.0], [0.0, 0.0, 34.002286]], "positions": [[6.462315, 1.243673, 11.786511], [5.026246, 2.901904, 13.23052], [4.30821, 0.829115, 10.342501], [5.026246, 2.901904, 15.516418], [4.30821, 0.829115, 8.056604], [6.462315, 1.243673, 16.573022], [6.462315, 1.243673, 7.0], [5.74428, 4.974693, 11.786511], [4.308211, 6.632924, 13.23052], [3.590175, 4.560135, 10.342501], [4.308211, 6.632924, 15.516418], [3.590175, 4.560135, 8.056604], [5.74428, 4.974693, 16.573022], [5.74428, 4.974693, 7.0], [2.87214, 2.487346, 11.786511], [1.43607, 4.145577, 13.23052], [0.718035, 2.072789, 10.342501], [1.43607, 4.145577, 15.516418], [0.718035, 2.072789, 8.056604], [2.87214, 2.487346, 16.573022], [2.87214, 2.487346, 7.0], [0.0, 0.0, 11.786511], [8.616421, 1.658231, 13.23052], [2.87214, 8.291155, 10.342501], [8.616421, 1.658231, 15.516418], [2.87214, 8.291155, 8.056604], [0.0, 0.0, 16.573022], [0.0, 0.0, 7.0], [2.154105, 6.218366, 11.786511], [0.718035, 7.876597, 13.23052], [-0.0, 5.803808, 10.342501], [0.718035, 7.876597, 15.516418], [-0.0, 5.803808, 8.056604], [2.154105, 6.218366, 16.573022], [2.154105, 6.218366, 7.0], [-0.718035, 3.73102, 11.786511], [-2.154105, 5.389251, 13.23052], [7.18035, 3.316462, 10.342501], [-2.154105, 5.389251, 15.516418], [7.18035, 3.316462, 8.056604], [-0.718035, 3.73102, 16.573022], [-0.718035, 3.73102, 7.0], [-1.43607, 7.462039, 11.786511], [2.154105, 0.414558, 13.23052], [-3.590176, 7.047481, 10.342501], [2.154105, 0.414558, 15.516418], [-3.590176, 7.047481, 8.056604], [-1.43607, 7.462039, 16.573022], [-1.43607, 7.462039, 7.0], [0.31, 5.973808, 27.002286], [1.74607, 7.632039, 24.798622], [2.464105, 5.559251, 24.393229], [1.74607, 7.632039, 22.656079], [2.464105, 5.559251, 22.250686], [0.31, 5.973808, 20.047022], [3.18214, 3.486462, 27.002286], [4.61821, 5.144693, 24.798622], [5.336245, 3.071904, 24.393229], [4.61821, 5.144693, 22.656079], [5.336245, 3.071904, 22.250686], [3.18214, 3.486462, 20.047022], [6.05428, 0.999115, 27.002286], [7.490351, 2.657346, 24.798622], [8.208386, 0.584558, 24.393229], [7.490351, 2.657346, 22.656079], [8.208386, 0.584558, 22.250686], [6.05428, 0.999115, 20.047022], [6.772315, 4.730135, 27.002286], [-1.844105, 6.388366, 24.798622], [-1.12607, 4.315577, 24.393229], [-1.844105, 6.388366, 22.656079], [-1.12607, 4.315577, 22.250686], [6.772315, 4.730135, 20.047022], [-0.408035, 2.242789, 27.002286], [1.028035, 3.90102, 24.798622], [1.74607, 1.828231, 24.393229], [1.028035, 3.90102, 22.656079], [1.74607, 1.828231, 22.250686], [-0.408035, 2.242789, 20.047022], [-2.56214, 8.461155, 27.002286], [3.900175, 1.413673, 24.798622], [-0.408035, 8.046597, 24.393229], [3.900175, 1.413673, 22.656079], [-0.408035, 8.046597, 22.250686], [-2.56214, 8.461155, 20.047022], [3.900175, 7.217481, 27.002286], [0.31, 0.17, 24.798622], [6.05428, 6.802924, 24.393229], [0.31, 0.17, 22.656079], [6.05428, 6.802924, 22.250686], [3.900175, 7.217481, 20.047022]]}, "relaxed": {"symbols": ["Mg", "Se", "Se", "Al", "Al", "Se", "Se", "Mg", "Se", "Se", "Al", "Al", "Se", "Se", "Mg", "Se", "Se", "Al", "Al", "Se", "Se", "Mg", "Se", "Se", "Al", "Al", "Se", "Se", "Mg", "Se", "Se", "Al", "Al", "Se", "Se", "Mg", "Se", "Se", "Al", "Al", "Se", "Se", "Mg", "Se", "Se", "Al", "Al", "Se", "Se", "I", "Zr", "N", "N", "Zr", "I", "I", "Zr", "N", "N", "Zr", "I", "I", "Zr", "N", "N", "Zr", "I", "I", "Zr", "N", "N", "Zr", "I", "I", "Zr", "N", "N", "Zr", "I", "I", "Zr", "N", "N", "Zr", "I", "I", "Zr", "N", "N", "Zr", "I"], "cell": [[10.052491, 0.0, 0.0], [-5.026245, 8.705712, 0.0], [0.0, 0.0, 34.194531]], "positions": [[6.463702, 1.220758, 11.825042], [5.025407, 2.902529, 13.272204], [4.30424, 0.837184, 10.368265], [5.022109, 2.903241, 15.55023], [4.308565, 0.827799, 8.09017], [6.465904, 1.249119, 16.629365], [6.461513, 1.244487, 7.005307], [5.759947, 4.992362, 11.826528], [4.312302, 6.638577, 13.292335], [3.600672, 4.556198, 10.368133], [4.304768, 6.638482, 15.572084], [3.589203, 4.560952, 8.089645], [5.73401, 4.974039, 16.645254], [5.744471, 4.973961, 7.004772], [2.852315, 2.492521, 11.827263], [1.427089, 4.148808, 13.293435], [0.711708, 2.073742, 10.364524], [1.434766, 4.146041, 15.572798], [0.71689, 2.073661, 8.085223], [2.872144, 2.478367, 16.64562], [2.873149, 2.487543, 7.004976], [0.000405, 0.000398, 11.822971], [8.618413, 1.653913, 13.289493], [2.875577, 8.285705, 10.363918], [8.626167, 1.661677, 15.568472], [2.872317, 8.289941, 8.084709], [0.001923, 0.002101, 16.666508], [0.000121, 9.6e-05, 7.0], [2.173669, 6.210371, 11.82355], [0.722926, 7.863812, 13.289811], [0.000295, 5.803586, 10.376381], [0.720584, 7.871468, 15.568773], [-0.00014, 5.80369, 8.096777], [2.155961, 6.216823, 16.665271], [2.152526, 6.21697, 7.003615], [-0.737227, 3.718474, 11.825955], [-2.148583, 5.396193, 13.291838], [7.173727, 3.309309, 10.369428], [-2.15623, 5.389981, 15.570724], [7.181357, 3.317607, 8.091193], [-0.720989, 3.736432, 16.661843], [-0.71891, 3.733175, 7.003458], [-1.434217, 7.48628, 11.827191], [2.149639, 0.414816, 13.291541], [-3.585406, 7.052955, 10.364871], [2.152865, 0.407688, 15.570801], [-3.589094, 7.04818, 8.085371], [-1.431683, 7.459253, 16.659408], [-1.43402, 7.461721, 7.003844], [0.310183, 5.973435, 27.193586], [1.747062, 7.630752, 25.014235], [2.464124, 5.55526, 24.620087], [1.747455, 7.627607, 22.904117], [2.46408, 5.559072, 22.50941], [0.306623, 5.973144, 20.317948], [3.181468, 3.486059, 27.194224], [4.616617, 5.145077, 25.013331], [5.335724, 3.07236, 24.621179], [4.620234, 5.147644, 22.903937], [5.336455, 3.072035, 22.513993], [3.186574, 3.497346, 20.336341], [6.054628, 0.999231, 27.194444], [7.491357, 2.658024, 25.015379], [8.208184, 0.583172, 24.621648], [7.492452, 2.656016, 22.906094], [8.208143, 0.584027, 22.513021], [6.046491, 0.995209, 20.352678], [6.771643, 4.7307, 27.194175], [-1.843264, 6.389288, 25.01389], [-1.127403, 4.316885, 24.620394], [-1.842137, 6.391406, 22.90347], [-1.125714, 4.315565, 22.509757], [6.78459, 4.726489, 20.336454], [-0.408058, 2.243134, 27.194531], [1.026559, 3.899433, 25.012307], [1.743359, 1.828617, 24.620348], [1.025244, 3.900906, 22.901137], [1.745014, 1.82723, 22.510169], [-0.408366, 2.23636, 20.32497], [-2.561635, 8.461242, 27.194053], [3.898514, 1.414847, 25.014096], [-0.406201, 8.048503, 24.621223], [3.89559, 1.414665, 22.905454], [-0.408112, 8.047345, 22.51236], [-2.566764, 8.468585, 20.324789], [3.900002, 7.217209, 27.193965], [0.310907, 0.169094, 25.014057], [6.055958, 6.803417, 24.620668], [0.309463, 0.168635, 22.904054], [6.05484, 6.803349, 22.511915], [3.899811, 7.214269, 20.320906]]}}, "notes_on_the_results": {"warnings": ["One barrier is too near zero for this method to settle the type of alignment."]}, "run_times": ["r²SCAN+rVV10 relaxation of a free sheet in VASP, on 8×8 k-points (7 atoms): 272 s on 16 vCPUs (AMD EPYC).", "r²SCAN and HSE06 bands of a free sheet in VASP, on 12×12 k-points, 2 runs (6 to 7 atoms): 394 to 520 s each on 16 vCPUs (AMD EPYC).", "r²SCAN bands of a free sheet with spin–orbit coupling in VASP, on 24×24 k-points, 2 runs (6 to 7 atoms): 183 to 272 s each on 16 vCPUs (AMD EPYC, Intel Xeon).", "r²SCAN+rVV10 relaxation of a free sheet in VASP, on 9×9 k-points (6 atoms): 434 s on 16 vCPUs (AMD EPYC).", "r²SCAN+rVV10 search for the stack's spacing in VASP, on 2×2 k-points (91 atoms): 1,052 s on 60 vCPUs (Intel Xeon).", "r²SCAN+rVV10 relaxation of the stack in VASP, on 2×2 k-points, 2 runs (91 atoms): 1,033 to 1,485 s each on 60 vCPUs (Intel Xeon).", "r²SCAN+rVV10 energy and dipole of the stack in VASP, on 2×2 k-points (91 atoms): 381 s on 60 vCPUs (Intel Xeon).", "r²SCAN+rVV10 energy and dipole of the stack's lower sheet in VASP, on 2×2 k-points (49 atoms): 209 s on 60 vCPUs (Intel Xeon).", "r²SCAN+rVV10 energy and dipole of the stack's upper sheet in VASP, on 2×2 k-points (42 atoms): 390 s on 60 vCPUs (Intel Xeon)."]}